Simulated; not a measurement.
{"material": "amorphous Ni₅₇Zr₃₅Si₈", "family": "amorphous metals", "design": {"base": "Ni", "second": "Zr", "second_percent": 35, "third": "Si", "third_percent": 8, "fourth": null, "fourth_percent": 0}, "nominal_atomic_percent": {"Ni": 57.0, "Si": 8.0, "Zr": 35.0}, "method": "One cell of this glass, which learned potentials quenched from the melt and DFT then relaxed. One cell's values scatter about the glass's. So fast a quench leaves more disorder than a real glass has, and the composition may really crystallise or unmix. VASP then calculated the cells in r²SCAN at one k-point, without spin. A cell counts as relaxed if no force is over 0.15 eV/Å. A learned potential proposes how the ions follow a strain, and directions in which it slides are pinned. That can leave one cell's modulus a fifth too high. The moduli are Voigt's averages, an upper bound. Neighbours are counted within the mean of their solid-angle shells, and their means are over the atoms. The mean bond length is over all those pairs. The check against measurements used each kind of bond's median instead, and not this mean. The formation energy is from the elements' crystals and molecules, whose runs had their own cutoff and k-meshes, with no correction.", "check_against_measurements": {"summary": "Against measurements on amorphous metals, this method's mean error, and its root-mean-square error in a change, were: density 3% high and 9% (31 cases); Young's modulus 9% low and 17% (58 cases, and 2 with no value). Over amorphous materials of all sorts, they were 1% high and 2% for 50 bond lengths, and 1% high and 13% for 53 coordination numbers. No formation energy or thermal conductivity was compared. Magnetisations were compared almost only for alloys rich in Fe, Co and Ni. The spins start parallel, so a dilute alloy can keep a moment here and really be no ferromagnet, as Co₄₅Y₅₅ did, with 0.12 T.", "properties": {"density": {"bar": "missed, with an error in a change of 9%, against a bar of 5.5% and 80% for predicting no change", "least_change_taken_as_resolved": "10%"}, "Young's modulus": {"bar": "missed, with an error in a change of 17% (20% among films), against a bar of 11% and 81% for predicting no change", "least_change_taken_as_resolved": "22%"}}}, "atoms_in_the_cell": {"Ni": 57, "Si": 8, "Zr": 35}, "density_g_per_cm3": 7.633, "youngs_modulus_gpa": null, "mean_coordination": 11.82, "mean_bond_length_angstrom": 2.774, "formation_energy_ev_per_atom": -0.412, "bulk_modulus_gpa": null, "shear_modulus_gpa": null, "failures": [], "structure_from_the_learned_potential": {"cubic_cell_side_angstrom": 11.401, "positions_angstrom": {"Ni": [[4.764, 9.25, 2.914], [2.281, 2.123, 7.215], [1.076, 1.299, 9.732], [5.138, 2.061, 7.407], [11.352, 3.158, 10.918], [6.998, 5.269, 0.987], [7.278, 4.331, 10.244], [4.485, 11.065, 4.642], [3.634, 8.705, 6.766], [6.556, 1.067, 0.716], [1.919, 0.408, 5.347], [7.205, 6.759, 10.396], [8.047, 9.202, 2.176], [4.427, 5.406, 1.922], [0.854, 6.037, 10.146], [7.995, 5.394, 5.672], [5.551, 1.959, 2.793], [10.548, 6.255, 8.438], [10.225, 2.431, 6.992], [2.208, 2.336, 0.599], [10.929, 9.892, 5.783], [3.186, 5.195, 9.254], [10.443, 7.983, 10.256], [8.816, 7.27, 1.101], [5.429, 8.58, 10.319], [9.565, 3.841, 9.014], [5.084, 5.598, 10.756], [6.302, 2.19, 9.811], [5.494, 4.249, 8.557], [5.741, 9.602, 7.908], [8.448, 9.403, 4.8], [10.055, 1.564, 9.416], [10.476, 1.74, 3.141], [3.028, 7.471, 2.027], [7.326, 7.685, 6.644], [8.029, 2.015, 2.669], [0.335, 11.15, 3.749], [5.632, 6.117, 5.615], [10.089, 10.645, 9.96], [5.951, 10.156, 0.939], [10.308, 9.509, 0.828], [0.87, 5.553, 6.27], [6.798, 2.014, 5.028], [3.851, 4.741, 4.38], [1.516, 9.657, 7.127], [10.793, 8.972, 8.108], [3.118, 7.256, 10.583], [3.182, 6.799, 5.594], [0.936, 7.87, 5.532], [3.467, 9.301, 9.087], [10.535, 6.156, 2.359], [9.504, 10.994, 2.774], [1.279, 9.806, 1.815], [10.495, 5.505, 4.554], [8.659, 11.391, 0.702], [8.663, 7.871, 8.687], [1.587, 1.645, 3.066]], "Si": [[10.166, 4.706, 6.766], [3.126, 3.366, 2.611], [8.054, 0.496, 9.935], [6.113, 3.939, 6.239], [4.594, 6.951, 3.702], [2.751, 0.329, 10.796], [6.257, 0.182, 6.307], [8.767, 4.68, 2.18]], "Zr": [[3.354, 4.545, 6.852], [0.068, 0.544, 0.854], [7.788, 5.535, 8.124], [7.802, 2.223, 7.732], [0.747, 2.94, 5.212], [6.827, 11.153, 3.232], [5.045, 7.065, 8.329], [1.756, 7.21, 8.084], [6.213, 4.301, 3.428], [9.327, 0.453, 5.172], [1.657, 5.958, 3.643], [4.014, 2.089, 4.982], [9.86, 7.472, 6.222], [10.677, 8.741, 3.366], [0.666, 7.469, 0.827], [5.718, 8.957, 5.369], [8.718, 2.636, 0.169], [2.493, 9.358, 4.184], [2.484, 4.908, 0.318], [5.389, 11.226, 9.999], [0.719, 3.869, 8.587], [8.348, 10.159, 7.633], [5.277, 3.257, 0.536], [8.001, 9.199, 10.819], [5.901, 7.522, 1.228], [3.692, 0.491, 2.047], [9.697, 5.526, 10.97], [9.016, 3.406, 4.625], [0.148, 0.34, 7.556], [7.9, 6.999, 3.673], [1.02, 9.723, 9.966], [3.556, 11.254, 7.337], [3.537, 2.585, 9.467], [3.458, 9.354, 0.484], [0.072, 3.711, 2.01]]}}, "structure_relaxed_by_dft": {"cubic_cell_side_angstrom": 11.374, "positions_angstrom": {"Ni": [[4.8, 9.246, 2.911], [2.285, 2.126, 7.188], [1.07, 1.29, 9.728], [5.104, 2.071, 7.36], [11.269, 3.125, 10.883], [7.05, 5.306, 1.047], [7.282, 4.34, 10.258], [4.574, 11.123, 4.66], [3.748, 8.722, 6.732], [6.505, 1.096, 0.72], [1.999, 0.431, 5.334], [7.224, 6.74, 10.377], [7.978, 9.181, 2.181], [4.376, 5.471, 1.859], [0.867, 6.135, 10.076], [7.949, 5.409, 5.572], [5.452, 1.999, 2.801], [10.493, 6.194, 8.425], [10.185, 2.353, 7.012], [2.21, 2.331, 0.548], [10.938, 9.839, 5.783], [3.159, 5.208, 9.23], [10.387, 7.927, 10.253], [8.805, 7.327, 1.013], [5.435, 8.532, 10.3], [9.521, 3.807, 8.989], [5.071, 5.612, 10.718], [6.313, 2.199, 9.786], [5.462, 4.253, 8.578], [5.881, 9.563, 7.925], [8.502, 9.353, 4.808], [10.017, 1.519, 9.398], [10.272, 1.791, 3.019], [2.98, 7.495, 2.115], [7.361, 7.632, 6.612], [7.879, 2.233, 2.597], [0.355, 11.207, 3.761], [5.566, 6.103, 5.647], [10.104, 10.619, 9.958], [5.987, 10.15, 0.956], [10.306, 9.467, 0.817], [0.817, 5.519, 6.206], [6.605, 1.913, 5.031], [3.736, 4.786, 4.311], [1.594, 9.635, 7.122], [10.818, 8.85, 8.087], [3.116, 7.223, 10.627], [3.143, 6.823, 5.578], [0.952, 7.888, 5.526], [3.47, 9.262, 9.05], [10.453, 6.195, 2.368], [9.502, 10.889, 2.788], [1.302, 9.827, 1.816], [10.338, 5.267, 4.489], [8.608, 11.369, 0.754], [8.639, 7.801, 8.639], [1.515, 1.704, 3.006]], "Si": [[10.101, 4.639, 6.759], [3.147, 3.378, 2.54], [8.042, 0.464, 9.91], [6.124, 3.901, 6.235], [4.604, 6.944, 3.712], [2.792, 0.29, 10.688], [6.364, 0.096, 6.356], [8.756, 4.542, 2.274]], "Zr": [[3.381, 4.575, 6.817], [0.091, 0.548, 0.869], [7.735, 5.469, 8.076], [7.762, 2.156, 7.719], [0.61, 2.87, 5.224], [6.837, 11.219, 3.225], [5.049, 7.069, 8.299], [1.782, 7.184, 8.005], [6.118, 4.355, 3.432], [9.413, 0.435, 5.141], [1.541, 5.988, 3.637], [3.902, 2.173, 4.939], [9.903, 7.372, 6.149], [10.691, 8.729, 3.339], [0.66, 7.471, 0.848], [5.801, 8.92, 5.323], [8.712, 2.59, 0.155], [2.518, 9.405, 4.24], [2.395, 4.866, 0.283], [5.4, 11.222, 10.001], [0.73, 3.865, 8.558], [8.483, 10.1, 7.584], [5.262, 3.289, 0.523], [7.976, 9.207, 10.76], [5.878, 7.507, 1.225], [3.642, 0.499, 2.045], [9.706, 5.461, 11.009], [8.771, 3.265, 4.763], [0.228, 0.312, 7.548], [7.919, 6.988, 3.618], [1.042, 9.63, 9.959], [3.614, 11.266, 7.38], [3.534, 2.591, 9.44], [3.462, 9.335, 0.495], [0.064, 3.688, 1.999]]}}, "notes_on_the_results": {"why_null": "Values of youngs_modulus_gpa, bulk_modulus_gpa and shear_modulus_gpa that aren't known to be sound are left out."}, "run_times": ["melt and quench on the learned potential PET-MAD-S 1.6, 6 runs (100 atoms): 6,919 to 8,693 s each on 4 vCPUs (AMD EPYC).", "r²SCAN relaxation in VASP, 6 runs (100 atoms): 847 to 3,430 s each on 16 vCPUs (AMD EPYC, Intel Xeon).", "r²SCAN elastic constants in VASP, 6 runs (100 atoms): 1,113 to 2,679 s each on 16 vCPUs (AMD EPYC, Intel Xeon)."]}